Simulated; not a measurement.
{"formula": "Ti6C4Bi", "space_group": "Cmcm", "property": "optical response and colour of a metal", "method": {"name": "r²SCAN", "program": "dft", "known_error": "In our tests on 21 metals, its reflectance near 633 nm missed the measured one by 4 percentage points in the median, but by 19 to 28 in copper, TiN and AuAl₂, and in an earlier test by 38 in VN."}, "notes": ["The spectrum is that of independent particles, without local fields or spin–orbit coupling. The free electrons' damping isn't calculated, but taken as 0.1 eV. The transitions between bands are smeared by 0.1 eV, and their lifetimes, which would smooth peaks and dips, are left out.", "A reflectance is a flat surface's at normal incidence, and the colour is that of its mirror reflection in daylight. They and ε are means over polarisations. The film is free-standing and has that mean ε, and the sunlight is AM1.5G. The sphere is far smaller than the wavelength, and a value for a range is a mean over photon energy.", "The lowest plasmon is taken as the first energy at which ε₁ rises through zero with an ε₂ under 2, or under 5 if that zero is sharp. The strongest peak of energy loss can lie far higher. Over 8 eV ε₁ often grazes zero, so the plasmon can be many eV wide, and another zero could have counted. Its energy hasn't been tested against measurement."], "structure": {"cell": {"a": 3.194, "b": 10.531, "c": 16.689}, "sites": [["Ti", "4a", 0, 0, 0], ["Ti", "4c", 0, 0.1208, 0.25], ["Ti", "8f", 0, 0.2754, 0.5738], ["Ti", "8f", 0, 0.4697, 0.1411], ["C", "8f", 0, 0.0918, 0.1194], ["C", "8f", 0, 0.3607, 0.0393], ["Bi", "4c", 0, 0.8329, 0.25]], "relaxed_in": "r²SCAN", "starting_structure": "a guess, made by putting other elements into a known structure and scaling its cell"}, "values": {"unscreened_plasma_energy_of_free_electrons_eV": 2.6, "least_unscreened_plasma_energy_over_polarisations_eV": 2.04, "polarisation_of_plasmon_and_onset": "along a", "lowest_plasmon_eV": 20.3, "interband_onset_eV": null, "reflectance_percent": {"450 nm": 47, "550 nm": 46, "633 nm": 46, "650 nm": 47}, "permittivity_at_633_nm": {"ε1": 6.3, "ε2": 17}, "interband_ε2": {"0.5 eV": 60, "0.75 eV": 38, "1 eV": 26, "1.25 eV": 21, "1.5 eV": 19, "2 eV": 17, "3 eV": 16, "5 eV": 11}, "colour_CIELAB": {"L*": 73, "a*": 0, "b*": -1, "C*": 1}, "sunlight_absorbed_by_an_opaque_piece_percent": 49, "daylight_through_a_10_nm_film_percent": 26, "width_of_hyperbolic_range_eV": 0.0, "absorption_of_a_small_sphere_in_water_um2_per_um3": {"400 to 700 nm": 12, "700 to 1350 nm": 5.9}, "mean_interband_ε2_from_800_to_2500_nm": 30}, "ground_state": {"method": "r²SCAN", "program": "dft", "energy_above_hull_meV_per_atom": 62, "magnetic_order": "none"}, "notes_on_the_results": {"notes": ["The free electrons' plasma energy is 2.60 eV (3.3 along a, 2.3 along b and 2.0 along c). The plasmon is given for light polarised along a, where the crystal conducts best. That polarisation's ε₁ first rises through zero at 1.15 eV, but with an ε₂ of 20 that is too damped to count as a plasmon. The lowest zero that is sharp, or has little loss, is the plasmon at 20.30 eV.", "For light polarised along a, the ε₂ of the transitions between bands is already over 1 at 0.3 eV, the lowest energy that is looked at, so no onset is given. A clear window, in which it stays under 1 just above the plasmon, is looked for only where the plasmon lies under 5 eV.", "At 633 nm, depending on the polarisation, it reflects 43% along a, 48% along b and 48% along c, a contrast of 5 points.", "The absorption of a small sphere of it in water has no strong, clear peak between 0.5 and 5 eV, but rises to 43 μm² per μm³ by 5 eV. The sphere's plasmon needs ε₁ near −3.5 and a small ε₂.", "From 4.64 eV to 5.56 eV, ε₁ is negative for one polarisation and positive for another, and that is the widest of several such stretches. But to count as hyperbolic it has to be larger in size than ε₂ in both, and no such range is 0.05 eV wide. Within that stretch it comes nearest at 5.32 eV, where ε is −0.05 + 10i along a, 0.85 + 9.9i along b and −1.0 + 9.9i along c."]}, "run_times": {"this_property": ["r²SCAN single point with independent-particle optics (22 atoms, 216 k-points, 108-point k-mesh for the optics, 254 bands, k·p interpolation between the k-points): 1.7 min on 16 vCPUs (Intel Xeon)."]}}